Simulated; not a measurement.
{"step": "cyclo[C(CH2CH3)(SiCl3)CHCHCHCH]* → cyclo[C(CH2CH3)(SiCl2)CHCHCHCH]* + Cl*", "face": "NiSi(010)", "about": "Part of a network of reactions for the thermal atomic layer deposition of NiSi on itself. The slab was cut from the crystal at rev-vdW-DF2's lattice (a = 5.156, b = 3.364, c = 5.600 Å), and is 6.7 Å thick, with its lowest 40% of atoms held and Ni and Si outermost. In rev-vdW-DF2 its surface energy is 16% above that of the lowest face that was tried, (111), at chemical potentials midway between those of the film's equilibria with its two neighbouring solids. In rev-vdW-DF2's tests of this slab with Cl, CO and an adatom, a finer k-mesh than the energies' moved an energy of adsorption by up to 0.01 eV (0.9%), a wider cell (where the site was the same) by 0.05 eV (3.9%), and more held layers by 0.03 eV (2.3%), where the percentages are of those energies' mean size. Large adsorbates in the wide cell also shift the top atoms sideways, by up to 0.5 Å, which those tests don't cover. ", "method": "Plane-wave PAW DFT in our DFT code. rev-vdW-DF2 made the structures and vibrations, from starts that learned potentials proposed, and r²SCAN+rVV10, optB88-vdW and RPBE are single points on those structures. optB88-vdW is close kin to rev-vdW-DF2, so their agreement shows little, and RPBE has no dispersion, so it binds large fragments too weakly. A star marks what is adsorbed. Each fragment is alone in its cell on a clean face, where a film that grows is crowded and rough. Energies are electronic, with no zero-point energy unless they say so. The slab is Ni60Si60, with its lowest 48 atoms held, in a cell of 1.73 nm² by 25 Å, with a dipole correction. Its k-mesh is 2×2 shifted for structures and 3×3 shifted for energies, which are extrapolated from a Gaussian smearing of 0.2 eV. Each energy had a search for lower electronic states. rev-vdW-DF2's also tested for a magnet, and the other methods have spin only where it found one. Wavenumbers are with the slab held still, so by the reduced mass the stretch of a bond to one of its atoms is too low, by up to about half where that atom is much the lighter. Reactants and products are each at their lowest found, and apart, from runs that aren't among those timed here. For a metal complex that any cycle doses, a whole silane, H2, O2, O3 and N2O, that is only among the forms in which it lands from the gas. Free molecules and solids were relaxed in rev-vdW-DF2 too, in cells and meshes of their own, and each method has one cutoff for them and the slab. Atoms count as bonded within 1.22 times the sum of their covalent radii plus 0.1 Å, and hollows of different stacking aren't told apart.", "search": "The learned potential PET-MAD began 18 scans and 40 guesses with the bonds half made, and refined the lowest, which it also tried at 24 other places. Another learned potential climbed from 32 copies of the lowest tops. DFT tried 2 of the lowest paths, and a lower one may exist. Moves between sites and conformers are taken to be faster than the step. One calculator jumped between all these structures, which is the likely cause of any warning on its trajectory's energy.", "known_errors": ["Against 15 barriers of small molecules on Ru, Rh, Ir and NiAl, derived from measurements (three are those of functionals that match molecular beams, one of them RPBE), the mean absolute error was 0.41 eV (46% of the mean size) in rev-vdW-DF2, 0.50 (55%) in r²SCAN+rVV10, 0.35 (39%) in optB88-vdW and 0.16 (18%) in RPBE. On average rev-vdW-DF2 put the 7 from the gas 0.56 eV (77%) too low, the 5 splittings on the surface 0.29 eV (31%) too low and the 3 recombinations 0.28 eV (22%) too high. In rev-vdW-DF2, 29 differences between them of over 0.2 eV (0.87 on average) were 58% off, and 86% had the right sign. So rev-vdW-DF2 missed our pass mark (0.2 eV and 25%, with differences under 50% off and 85% right in sign). RPBE met it. Trends between faces are barely tested. No measured case had a halogen, a precursor or a large ligand, or was on Mo or a silicide.", "A random 162 steps were searched again on PET-MAD alone, about three times as hard and from another seed. In rev-vdW-DF2 its top was over 0.1 eV lower (about 14% of a typical barrier) in 24, and that much higher in 11. Only 10 of the lower ones were converged saddles that lead to the products, and those were at most 0.5 eV lower.", "As a test of the program alone, VASP made r²SCAN+rVV10 single points on the same structures for 1099 steps of smaller fragments without spin. Its barriers differed from our DFT code's by a mean 0.004 eV (0.6% of their mean size), and by at most 0.03."], "outcome": "The top is a saddle that was converged on DFT's forces, with a negative curvature along its mode. DFT relaxations from its two sides gave the structures before and after it. Those could stop at 0.05 eV/Å, so either may be a shelf and no true minimum.", "top_above_the_reactants_eV": {"rev-vdW-DF2": 1.36, "r²SCAN+rVV10": 1.54, "optB88-vdW": 1.36, "RPBE": 1.66, "range": "0.30 eV, 20% of their mean size (0.18 eV without RPBE)"}, "top_above_the_free_molecule_eV": {"rev-vdW-DF2": -0.77, "r²SCAN+rVV10": -0.96, "optB88-vdW": -0.75, "RPBE": 1.23, "range": "2.19 eV, 236% of their mean size (0.21 eV without RPBE)", "signs": "differ, but only by RPBE's"}, "reaction_energy_eV": {"rev-vdW-DF2": -1.23, "r²SCAN+rVV10": -1.31, "optB88-vdW": -1.16, "RPBE": -0.92, "range": "0.39 eV, 34% of their mean size (0.15 eV without RPBE)", "signs": "agree"}, "rates": {"about": "By transition-state theory, at kT/h over the highest in free energy of the top and the two sides, with no tunnelling, diffusion or count of equivalent paths. Where two fragments meet, a constant is per site, and is to be multiplied by both coverages. The adsorbate's atoms vibrate harmonically on a rigid slab, with imaginary modes and those under 50 cm⁻¹ raised to that, which understates the entropy of what is loosely bound.", "°C": [200, 300, 400], "forward": {"rev-vdW-DF2_zero_point_change_to_the_top_eV": -0.05, "rev-vdW-DF2_prefactor_over_the_top_at_300_°C_per_s": "8.3e+12", "log10_rate_constant_per_s": {"rev-vdW-DF2": [-1.1, 1.4, 3.1], "r²SCAN+rVV10": [-3.0, -0.2, 1.8], "optB88-vdW": [-1.1, 1.4, 3.2], "RPBE": [-4.3, -1.3, 0.9], "range": [3.2, 2.7, 2.3], "range_without_RPBE": [1.9, 1.6, 1.4]}}, "backward": {"rev-vdW-DF2_zero_point_change_to_the_top_eV": -0.03, "rev-vdW-DF2_prefactor_over_the_top_at_300_°C_per_s": "4.8e+12", "log10_rate_constant_per_s": {"rev-vdW-DF2": [-14.6, -9.8, -6.5], "r²SCAN+rVV10": [-17.3, -12.0, -8.3], "optB88-vdW": [-13.9, -9.2, -5.9], "RPBE": [-14.4, -9.7, -6.3], "range": [3.4, 2.8, 2.4], "range_without_RPBE": [3.4, 2.8, 2.4]}}, "from_the_gas": {"about": "Of an ideal gas that is trapped at every collision, and then either leaves or takes this step, on 15 sites a nm².", "collisions_per_site_and_s_at_10_Pa": [5400.0, 4900.0, 4500.0], "log10_chance_per_collision": {"rev-vdW-DF2": [0.0, -0.4, -1.2], "r²SCAN+rVV10": [0.0, 0.0, -0.2], "optB88-vdW": [-0.1, -0.6, -1.4], "RPBE": [-20.2, -17.9, -16.2], "range": [20.2, 17.9, 16.0], "range_without_RPBE": [0.1, 0.6, 1.2]}}}, "in_rev-vdW-DF2": {"apart": {"cyclo[C(CH2CH3)(SiCl3)CHCHCHCH]*": "C to 1 Si (×2); C to 1 Ni (×2)", "cyclo[C(CH2CH3)(SiCl2)CHCHCHCH]*": "Si to 1 Ni; Cl to 1 Ni; C to 1 Si (×2); C to 1 Ni (×2)", "Cl*": "Cl to 1 Si"}, "along_the_path": {"before": {"eV_against_the_top_on_the_structures_mesh": -1.03, "parting_Si9–Cl11_Å": 2.05, "bonded": "Cl to 1 Ni; C to 1 Si (×2)"}, "top": {"eV_against_the_top_on_the_structures_mesh": 0.0, "parting_Si9–Cl11_Å": 2.35, "bonded": "Si to 1 Ni; Cl to 1 Ni (×2); C to 1 Si (×2)"}, "after": {"eV_against_the_top_on_the_structures_mesh": -1.28, "parting_Si9–Cl11_Å": 3.62, "bonded": "Si to 1 Ni; Cl to 1 Si; C to 1 Si (×2)"}}, "at_the_top": {"bonds_to_the_slab_Å": {"Si9–Ni(s)": [2.75], "Cl11–Ni(s)": [2.41], "Cl12–Ni(s)": [2.48], "C13–Si(s)": [1.92], "C15–Si(s)": [1.92]}, "own_bonds_Å": {"C1–C5": 1.53, "C5–C8": 1.55, "C8–Si9": 2.0, "Si9–Cl10": 2.1, "Si9–Cl11": 2.35, "Si9–Cl12": 2.15, "C8–C13": 1.53, "C13–C15": 1.55, "C15–C17": 1.49, "C8–C19": 1.5, "C17–C19": 1.34}, "bader_charge_e": -1.56, "bader_charges_e": {"C1": 0.03, "C5": 0.05, "C8": -0.49, "Si9": 2.1, "Cl10": -0.72, "Cl11": -0.6, "Cl12": -0.69, "C13": -0.63, "C15": -0.62, "C17": -0.03, "C19": -0.04}, "work_function_eV": {"clean": 5.02, "with_it": 4.8}, "d_band_centre_of_the_bonded_atoms_when_clean_eV": -1.77, "largest_move_of_a_slab_atom_Å": 0.34, "wavenumbers_cm-1": "112i 42 51 71 92 97 124 131 136 149 169 187 189 217 237 253 278 342 353 393 407 451 481 569 620 693 764 766 779 854 922 929 939 985 1004 1022 1044 1073 1084 1116 1154 1163 1222 1280 1295 1313 1361 1421 1440 1443 1559 2613 2760 2933 2938 2973 3003 3021 3092 3114", "structure_Å": "C1 0.00 0.00 3.99; H2 -0.24 0.64 3.13; H3 -0.95 -0.41 4.38; H4 0.43 0.65 4.77; C5 0.94 -1.15 3.62; H6 1.15 -1.76 4.52; H7 0.43 -1.81 2.90; C8 2.27 -0.67 2.99; Si9 3.49 -2.23 2.77; Cl10 4.20 -2.40 4.74; Cl11 5.32 -3.50 2.01; Cl12 2.10 -3.85 2.54; C13 2.11 -0.07 1.60; H14 1.09 0.36 1.50; C15 3.15 1.08 1.55; H16 4.14 0.67 1.21; C17 3.33 1.45 2.98; H18 3.83 2.36 3.32; C19 2.92 0.44 3.78; H20 3.03 0.40 4.86; Ni(s) 4.53 -2.06 0.24; Ni(s) 2.35 -3.55 0.09; Si(s) 2.36 -1.21 0.08; Si(s) 2.61 2.11 0.02"}}, "notes": ["cyclo[C(CH2CH3)(SiCl3)CHCHCHCH]* is taken as it lands from the gas, with no full bond from its Si to the slab. A form with one may be much lower, and may be the one in which it lands on another face.", "Whatever has over nine atoms other than H is in a wider cell than the rest. Each energy is taken against its own cell's clean slab."], "run_times": ["a search for a fragment's poses with the learned potential PET-MAD (140 atoms): 1,413 s on 16 vCPUs (AMD EPYC).", "a search for a step's saddles with the learned potential PET-MAD (140 atoms): 1,450 s on 16 vCPUs (AMD EPYC).", "rev-vdW-DF2 search for a saddle and its ends in our DFT code, with the learned potential PET-MAD choosing the steps (140 atoms): 1,467 s on 16 vCPUs (AMD EPYC).", "rev-vdW-DF2 relaxation of a slab in our DFT code (120 atoms): 128 s on 16 vCPUs (Intel Xeon).", "rev-vdW-DF2 single point on a slab in our DFT code, with a search for lower electronic states, 2 runs (120 atoms): 95 to 746 s each on 16 vCPUs (Intel Xeon).", "r²SCAN+rVV10 single point on a slab in our DFT code, with a search for lower electronic states, 2 runs (120 to 140 atoms): 337 to 472 s each on 16 vCPUs (AMD EPYC, Intel Xeon).", "optB88-vdW single point on a slab in our DFT code, with a search for lower electronic states, 2 runs (120 to 140 atoms): 109 to 124 s each on 16 vCPUs (AMD EPYC).", "RPBE single point on a slab in our DFT code, with a search for lower electronic states, 2 runs (120 to 140 atoms): 119 to 331 s each on 16 vCPUs (Intel Xeon).", "searches for saddles and their ends with a learned potential, and not DFT (140 atoms): 41 s on one shared H100.", "a run of our DFT code that needed more memory (140 atoms): 525 s on 16 vCPUs (AMD EPYC).", "rev-vdW-DF2 single point on a slab in our DFT code, with a search for lower electronic states (140 atoms): 245 s on 32 vCPUs (AMD EPYC).", "rev-vdW-DF2 force constants of an adsorbate by finite differences in our DFT code, 4 runs (140 atoms): 1,391 to 1,803 s each on 16 vCPUs (AMD EPYC, Intel Xeon)."]}